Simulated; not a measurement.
{"formula": "BaMg2V2O8", "space_group": "I4_1/acd", "property": "band gap", "method": {"name": "HSE06, without phonons or spin–orbit coupling, but for the values that name the coupling", "program": "dft"}, "notes": ["Coordinates of k are in the reciprocal axes of the conventional cell."], "values": {"band_gap_eV": 5.22, "gap_type": "indirect", "valence_top_at": "zone-boundary point k = (0.5, 0.5, 0)", "conduction_bottom_at": "Γ", "least_direct_gap_eV": 5.27, "least_direct_gap_at": "Γ", "band_gap_with_spin_orbit_eV": 5.22}, "structure": {"origin_choice": 2, "cell": {"a": 12.41, "c": 8.459}, "sites": [["Ba", "8a", 0, 0.25, 0.375], ["Mg", "16f", 0.168, 0.418, 0.125], ["V", "16e", 0.0809, 0, 0.25], ["O", "32g", 0.0017, 0.087, 0.654], ["O", "32g", 0.1588, 0.073, 0.3825]], "relaxed_in": "r²SCAN", "starting_structure": "a measured one from the Crystallography Open Database"}, "ground_state": {"method": "r²SCAN", "program": "dft", "energy_above_hull_meV_per_atom": 0, "band_gap_eV": 4.0, "magnetic_order": "none"}, "notes_on_the_results": {"notes": ["Spin–orbit coupling doesn't change the gap in r²SCAN on this structure, and so is taken not to change HSE06's."], "on_the_method": {"known_error": "In our tests on 35 oxides of early transition metals to which it gave over 4 eV, HSE06's gap was always wider than the measured one, mostly an edge of absorption, by 1.0 eV on average."}}, "run_times": {"this_property": ["HSE06 single point with band energies (52 atoms, 3×3×3 k-mesh, bands at 5 k-points): 67 s on 32 vCPUs (AMD EPYC).", "r²SCAN+SOC single point with band energies (52 atoms, 3×3×3 k-mesh, with a search for the band edges over many further k-points): 60 s on 16 vCPUs (AMD EPYC).", "Together these used 52 vCPU-minutes.", "Of these, the runs added for a study of the band edges with spin–orbit coupling (methods run: r²SCAN+SOC) used 16 vCPU-minutes.", "A calculation may also rest on runs that weren't added for it."]}}